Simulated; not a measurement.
{"formula": "ErPdGa2", "space_group": "Cmcm", "property": "Bader charges", "method": {"name": "r²SCAN, with Bader's analysis of the density", "program": "our DFT code", "known_error": "In our tests on ten compounds of lanthanides with 4f in the core, our DFT code's charge on the lanthanide was 0.03 to 0.08 e higher than VASP's, and no other element's differed by more."}, "notes": ["A Bader charge is not an oxidation state: in a salt it's usually smaller, and in an alloy it also counts how the atoms share the space.", "Our own script averages the atoms' charges, and gives any maximum of the density on a bond between two like atoms of a non-metal or metalloid to those atoms.", "Electrons between the atoms, as in an electride, count as an atom's unless the density has a maximum there.", "The remaining notes are on the crystal's structure and ground state.", "Er is calculated as trivalent, with its 4f electrons held in the core, so their moment and levels are left out. Its PAW file is pslibrary's, regenerated with an added f projector that was set by agreement with VASP."], "values": {"mean_charges_e": {"Er": 1.6, "Pd": -1.16, "Ga": -0.22}, "mean_basin_volumes_Å3": {"Er": 15.8, "Pd": 21.1, "Ga": 17.4}}, "structure": {"cell": {"a": 4.378, "b": 10.006, "c": 6.543}, "sites": [["Er", "4c", 0, 0.0884, 0.25], ["Pd", "4c", 0, 0.7992, 0.25], ["Ga", "8f", 0, 0.3729, 0.0537]], "relaxed_in": "r²SCAN", "starting_structure": "a calculated one from the Materials Project"}, "ground_state": {"method": "r²SCAN", "program": "our DFT code", "energy_above_hull_meV_per_atom": 0, "magnetic_order_without_4f_moments": "none"}, "run_times": {"this_property": ["Our DFT code, r²SCAN single point with Bader charges (8 atoms, 600 k-points): 31 s on 4 vCPUs (AMD EPYC)."]}}